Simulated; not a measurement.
{"formula": "SrCu3Pd4O12", "space_group": "Im-3", "property": "magnetic ordering temperature, exchange couplings and magnons", "method": {"name": "r²SCAN linear response, with a classical Monte Carlo", "program": "The DFT code and UppASD 6.0.2"}, "notes": ["These values belong to the calculated collinear order, which may well not be the real one, and another order would have others.", "The spins are turned slightly, with all the electrons free to relax, and the energy is mapped on E = −Σ J e·e over pairs of unit vectors, so a positive J favours parallel spins.", "The response leaves out the U with which the crystal was relaxed.", "The model leaves out anisotropy, which can hold a collinear order against a small gain.", "The Curie–Weiss temperature is much rougher than an ordering temperature, and can have the wrong sign where couplings compete.", "A coupling's neighbours are the number of such pairs that an atom of its first site has, on average.", "The remaining notes are on the crystal's structure and ground state.", "r²SCAN+U can choose the wrong magnetic order, or give one to a crystal that really has none."], "caution": "Some of these results are doubtful; see the notes after them.", "values": {"curie_temperature_K": null, "mean_field_temperature_K": null, "curie_weiss_temperature_K": -133, "model_keeps_the_order": false, "magnon_bandwidth_meV": null, "mean_spins_with_what_they_induce_μB": {"Cu": 0.93}, "chief_couplings": [{"pair": "Cu–Cu", "distance_Å": 3.75, "neighbours": 4, "J_meV": 1.7}, {"pair": "Cu–Cu", "distance_Å": 5.3, "neighbours": 8, "J_meV": 0.6}, {"pair": "Cu–Cu", "distance_Å": 6.49, "neighbours": 8, "J_meV": -0.8}, {"pair": "Cu–Cu", "distance_Å": 7.5, "neighbours": 2, "J_meV": -21.2}, {"pair": "Cu–Cu", "distance_Å": 7.5, "neighbours": 4, "J_meV": -0.1}, {"pair": "Cu–Cu", "distance_Å": 8.38, "neighbours": 8, "J_meV": 0.08}, {"pair": "Cu–Cu", "distance_Å": 8.38, "neighbours": 8, "J_meV": 0.02}, {"pair": "Cu–Cu", "distance_Å": 14.99, "neighbours": 2, "J_meV": 1.5}, {"pair": "Cu–Cu", "distance_Å": 14.99, "neighbours": 4, "J_meV": 0.0}]}, "structure": {"cell": {"a": 7.496}, "sites": [["Sr", "2a", 0, 0, 0], ["Cu", "6b", 0, 0.5, 0.5], ["Pd", "8c", 0.25, 0.25, 0.25], ["O", "24g", 0, 0.1734, 0.3101]], "relaxed_in": "r²SCAN+U (U = 3 eV on Cu)", "starting_structure": "a calculated one from the Alexandria database"}, "ground_state": {"method": "r²SCAN+U", "program": "dft", "energy_above_hull_meV_per_atom": 10, "magnetic_order": "ferromagnetic", "kind_of_order_is_decided_in_this_method": false}, "notes_on_the_results": {"notes": ["An oxide or a halide without a gap is often a false metal, whose couplings can be far from the real crystal's.", "In this calculation it is a metal. The moment on Pd (0.13 μB) counts as induced, and not as a spin. Induced moments are by Hirshfeld's partitioning.", "All of one atom's couplings add up to: Cu −34.3 meV. The model fades them out between 12 and 24 Å, and each sum is of the faded ones, though the chief couplings are given whole.", "Cooled in UppASD, the model ends in a spiral or canted state, 40 meV per spin below this order. In that state the Cu–Cu pairs at 3.75 Å that are parallel in this order have a mean cosine of +0.03, and the Cu–Cu pairs at 7.50 Å that are parallel in this order have a mean cosine of −0.19.", "In a classical Monte Carlo (UppASD) the cooled state orders at 29 K, against 175 K in mean field. Since that state isn't the collinear order that was calculated, neither of its temperatures is given as a value. Couplings from small turns may not hold so far from the calculated order, so they suggest only that turning some spins would lower it. Many other orders have almost the same energy, and the order in which the simulated sample began may only be frozen in, so the Monte Carlo's figure is an upper bound.", "The response is on a k-mesh of 512 points, with a smearing of 0.1 eV.", "A metal's distant couplings converge slowly. In our test on 142 metals of up to 16 atoms, by the force theorem, a k-mesh 1.5 times as fine, with the couplings faded out by 36 Å, changed the mean-field temperature by a median 1%. It changed those stiffnesses and magnon speeds that we would give as values by a median 3%, and one in ten by over 14%, and it reversed the order's stability against small turns in 9 of the metals.", "The remaining notes are on the crystal's structure and ground state.", "The magnetic order is undecided, since the lowest states are too close to rank with confidence.", "The crystal comes out as a metal with its U, which suits insulators: a U favours moments, and an order of charges or orbitals that would open a gap can be missed."]}, "run_times": {"this_property": ["r²SCAN single point (20 atoms, 5×5×5 k-mesh, spin-polarised, light settings): 25 s on 4 vCPUs (Intel Xeon).", "r²SCAN single point with exchange couplings (20 atoms, 8×8×8 k-mesh, spin-polarised): 7.0 min on 8 vCPUs (Intel Xeon).", "UppASD, classical Heisenberg Monte Carlo temperature scan with the model's ground state (3 spins and 1,281 couplings per cell, supercells of some thousands of spins): 35 min on 2 vCPUs (AMD EPYC).", "Together these used 2.1 vCPU-hours."]}}